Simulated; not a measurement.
{"material": "La₀.₅Bi₀.₅AlO₃/LaAlO₃ on La₀.₅Bi₀.₅AlO₃(001)", "family": "junctions of perovskite oxides", "design": {"substrate": "La0.5Bi0.5AlO3", "face": "001", "first": "La0.5Bi0.5AlO3", "second": "LaAlO3"}, "junction": "La₀.₅Bi₀.₅AlO₃/LaAlO₃ on La₀.₅Bi₀.₅AlO₃(001)", "structure": "perovskite", "substrate": "La₀.₅Bi₀.₅AlO₃", "face": "(001)", "method": {"program": "dft", "version": "0.2.0 for most permittivities and relaxations of superlattices", "settings": "PAW at 520 eV. Each layer is relaxed in r²SCAN as a strained bulk crystal. Its band edges are those of a dielectric-dependent hybrid, which is PBE0 with its share of exact exchange set once to the inverse of the layer's electronic permittivity in r²SCAN. r²SCAN adds the shifts from a finer k-mesh and from spin–orbit coupling. The potentials at the atoms of an r²SCAN superlattice line up the two layers, whose middles are held while the interfaces relax, and the barriers are the mean of its two interfaces'."}, "check_against_measurements": {"summary": "The barrier for holes was compared with five measured junctions (Schafranek et al., 2011; Treske et al., 2015; Baniecki et al., 2017; Kim et al., 2019; Hoffmann et al., 2026), which are too few for a verdict. Two of the five are photoemission values that their authors think 0.3 and 0.4 eV too small, and two more junctions were left out since laboratories disagree. Its mean error was 0.58 eV in a value, more than the measured values' mean size of 0.34 eV, and 0.43 eV in a change between two junctions, which beats predicting no change (0.73 eV) only through one of the five. Two barriers calculated as 1.1 eV were measured as 0.16 and 0.30 eV, and one calculated as −0.54 eV as 0.15 eV. HSE06, which hadn't been chosen beforehand, did better on the same five, with 0.37 eV in a value and 0.16 eV in a change. The barrier for electrons did worse than predicting no change, with a mean error of 1.2 eV on six junctions, whose values were derived from valence offsets and gaps, or from tunnelling fits that their authors call underestimates (Kim et al., 2017 and 2019; Cho et al., 2021). Alloys and the gaps are unchecked.", "properties": {"barrier for holes": {"bar": "missed, with too few cases, an error in a change of 0.43 eV, against a bar of 0.35 and 0.73 for predicting no change, and an error in a value of 0.58 eV, against a bar of 0.17", "least_change_taken_as_resolved": "0.75 eV"}}, "failed": {"barrier for electrons": "an error in a change of 0.83 eV, against a bar of 0.13 and 0.27 for predicting no change"}}, "warnings": "An alloy is one small ordered cell, the interfaces are undoped, and the atoms don't vibrate. Whether a layer could be grown, or would relax its strain, separate or take another structure, is untested. Each bulk layer keeps a centre of inversion, so a ferroelectric is calculated unpolarised. The superlattice's free planes can polarise. In five junctions with a titanate, barring their moves in the plane changed the r²SCAN line-up by up to 0.05 eV. Relaxed in the DFT code's r²SCAN, eleven alloys' lattice constants lay from 0.1% below to 0.8% above the interpolated ones, so an alloy's strains can be out by that much. Two B cations in equal amounts are in rock-salt order, whose gap may be far from a random alloy's. The layers share an AO plane at one interface and a BO₂ plane at the other, and the barriers are the mean of the two. Those planes leave no charge even where the cations' valences differ, so any electron gas is left out.", "definitions": "The barrier for electrons is the second layer's conduction edge less the first's, and that for holes is the first's valence edge less the second's. Of the four methods, the last is the result, and the only one that the check against measurements speaks of. The substrate only sets the lattice in the plane. Strain is positive under tension, against a lattice that in an alloy is interpolated linearly between calculated ones.", "barriers_from_the_first_layer_into_the_second_eV": {"r²SCAN": {"electrons": 0.067, "holes": 0.144}, "HSE06": {"electrons": 0.069, "holes": 0.32}, "dielectric-dependent hybrid": {"electrons": 0.161, "holes": 0.48}, "that hybrid with spin–orbit coupling": {"electrons": 1.162, "holes": 0.469}}, "calculated_alignment": "straddling (type I)", "layers": [{"material": "La₀.₅Bi₀.₅AlO₃", "is_an_ordered_model_of_an_alloy": true, "strains_along_the_cell_vectors_in_the_plane_percent": [0.0, 0.0], "principal_strains_in_the_plane_percent": [0.0, 0.0], "strain_along_the_growth_percent": 0.06, "mean_bonds_A": {"Al–O": 1.91}, "mean_B_O_B_angles_degrees": {"in the plane": 166.4, "across the plane": 163.5}, "electronic_permittivity_r2scan": 5.12, "share_of_exact_exchange": 0.195, "orbitals_of_the_edges_r2scan": {"valence": {"O 2p": 0.826, "Al 3p": 0.007, "La 5d": 0.006, "Bi 6s": 0.146, "Bi 6p": 0.008}, "conduction": {"O 2s": 0.063, "O 2p": 0.127, "La 5p": 0.007, "La 5d": 0.052, "La 4f": 0.092, "Bi 6p": 0.649}}, "gap_eV": {"r²SCAN": 4.126, "HSE06": 4.87, "dielectric-dependent hybrid": 5.161, "that hybrid with spin–orbit coupling": 4.173}, "structure_before_relaxing_A": {"symbols": ["O", "O", "O", "O", "O", "O", "O", "O", "O", "O", "O", "O", "Al", "Al", "Al", "Al", "La", "Bi", "La", "Bi"], "cell": [[5.356, 0.0, 0.0], [0.0, 5.356, 0.0], [0.0, 0.0, 7.575]], "positions": [[1.2051, 1.4729, -0.189363], [3.8831, 1.2051, 0.189363], [1.4729, 4.1509, -0.189363], [4.1509, 3.8831, 0.189363], [0.267817, 0.0, 1.89375], [2.410183, 2.678, 1.89375], [1.2051, 1.4729, 3.976863], [3.8831, 1.2051, 3.598137], [1.4729, 4.1509, 3.976863], [4.1509, 3.8831, 3.598137], [-0.267817, 0.0, 5.68125], [2.945817, 2.678, 5.68125], [0.0, 0.0, 0.0], [2.678, 2.678, 0.0], [0.0, 0.0, 3.7875], [2.678, 2.678, 3.7875], [2.678, 0.0, 1.89375], [0.0, 2.678, 1.89375], [2.678, 0.0, 5.68125], [0.0, 2.678, 5.68125]]}, "structure_after_relaxing_A": {"symbols": ["O", "O", "O", "O", "O", "O", "O", "O", "O", "O", "O", "O", "Al", "Al", "Al", "Al", "La", "Bi", "La", "Bi"], "cell": [[5.356, 0.0, 0.0], [0.0, 5.356, 0.0], [0.0, 0.0, 7.579786]], "positions": [[1.245554, 1.432412, 7.391999], [3.920301, 1.238928, 0.172394], [1.435699, 4.117072, 7.407392], [4.110446, 3.923588, 0.187787], [0.234187, 0.116531, 1.894946], [2.390409, 2.665389, 1.894946], [1.245554, 1.432412, 3.97768], [3.920301, 1.238928, 3.617499], [1.435699, 4.117072, 3.962287], [4.110446, 3.923588, 3.602106], [5.121813, -0.116531, 5.684839], [2.965591, 2.690611, 5.684839], [-0.0, -0.0, -0.0], [2.678, 2.678, -0.0], [-0.0, -0.0, 3.789893], [2.678, 2.678, 3.789893], [2.708336, -0.082367, 1.894946], [0.036432, 2.466905, 1.894946], [2.647664, 0.082367, 5.684839], [-0.036432, 2.889095, 5.684839]]}}, {"material": "LaAlO₃", "is_an_ordered_model_of_an_alloy": false, "strains_along_the_cell_vectors_in_the_plane_percent": [-0.13, -0.13], "principal_strains_in_the_plane_percent": [-0.13, -0.13], "strain_along_the_growth_percent": 0.1, "mean_bonds_A": {"Al–O": 1.902}, "mean_B_O_B_angles_degrees": {"in the plane": 170.3, "across the plane": 170.9}, "electronic_permittivity_r2scan": 4.4, "share_of_exact_exchange": 0.227, "orbitals_of_the_edges_r2scan": {"valence": {"O 2p": 0.941, "La 5d": 0.052}, "conduction": {"O 2s": 0.062, "O 2p": 0.026, "La 5d": 0.85, "La 4f": 0.062}}, "gap_eV": {"r²SCAN": 4.338, "HSE06": 5.26, "dielectric-dependent hybrid": 5.802, "that hybrid with spin–orbit coupling": 5.804}, "structure_before_relaxing_A": {"symbols": ["O", "O", "O", "O", "O", "O", "O", "O", "O", "O", "O", "O", "Al", "Al", "Al", "Al", "La", "La", "La", "La"], "cell": [[5.356, 0.0, 0.0], [0.0, 5.356, 0.0], [0.0, 0.0, 7.589946]], "positions": [[1.2051, 1.4729, -0.189759], [3.8831, 1.2051, 0.189759], [1.4729, 4.1509, -0.189759], [4.1509, 3.8831, 0.189759], [0.267785, 0.0, 1.897486], [2.410215, 2.678, 1.897486], [1.4729, 1.2051, 3.984732], [4.1509, 1.4729, 3.605213], [1.2051, 3.8831, 3.984732], [3.8831, 4.1509, 3.605213], [-0.267785, 0.0, 5.692459], [2.945785, 2.678, 5.692459], [0.0, 0.0, 0.0], [2.678, 2.678, 0.0], [0.0, 0.0, 3.794973], [2.678, 2.678, 3.794973], [2.678, 0.0, 1.897486], [0.0, 2.678, 1.897486], [2.678, 0.0, 5.692459], [0.0, 2.678, 5.692459]]}, "structure_after_relaxing_A": {"symbols": ["O", "O", "O", "O", "O", "O", "O", "O", "O", "O", "O", "O", "Al", "Al", "Al", "Al", "La", "La", "La", "La"], "cell": [[5.356, 0.0, 0.0], [0.0, 5.356, 0.0], [0.0, -0.021649, 7.59127]], "positions": [[1.255137, 1.4017, 7.484211], [3.933137, 1.254651, 0.107059], [1.422863, 4.0797, 7.484211], [4.100863, 3.932651, 0.107059], [0.151284, -0.005412, 1.897817], [2.526716, 2.672588, 1.897817], [1.422863, 1.243826, 3.902694], [4.100863, 1.412525, 3.688576], [1.255137, 3.921826, 3.902694], [3.933137, 4.090525, 3.688576], [5.204716, -0.016237, 5.693452], [2.829284, 2.661763, 5.693452], [0.0, 0.0, -0.0], [2.678, 2.678, 0.0], [0.0, -0.010824, 3.795635], [2.678, 2.667176, 3.795635], [2.677985, -0.005412, 1.897817], [1.5e-05, 2.672588, 1.897817], [2.678015, -0.016237, 5.693452], [-1.5e-05, 2.661763, 5.693452]]}}], "superlattice": {"thicknesses_A": {"La₀.₅Bi₀.₅AlO₃": 20.8, "LaAlO₃": 24.7}, "atoms_held": [1, 3, 6, 8, 11, 14, 17, 20, 23, 26, 29, 31, 34, 36, 39, 42, 45, 48, 51, 53, 56, 59, 63, 66, 70, 73, 76, 79, 82, 85, 89, 92, 95, 98, 102, 105, 108, 111, 115, 118], "structure_before_relaxing_A": {"symbols": ["O", "O", "O", "O", "O", "O", "O", "O", "O", "O", "O", "O", "O", "O", "O", "O", "O", "O", "O", "O", "O", "O", "O", "O", "O", "O", "O", "O", "O", "O", "O", "O", "O", "Al", "Al", "Al", "Al", "Al", "Al", "Al", "Al", "Al", "Al", "Al", "La", "La", "La", "Bi", "Bi", "Bi", "La", "La", "Bi", "Bi", "Bi", "O", "O", "O", "O", "O", "O", "O", "O", "O", "O", "O", "O", "O", "O", "O", "O", "O", "O", "O", "O", "O", "O", "O", "O", "O", "O", "O", "O", "O", "O", "O", "O", "O", "O", "O", "O", "O", "O", "O", "Al", "Al", "Al", "Al", "Al", "Al", "Al", "Al", "Al", "Al", "Al", "Al", "Al", "La", "La", "La", "La", "La", "La", "La", "La", "La", "La", "La", "La", "La"], "cell": [[5.356, 0.0, 0.0], [0.0, 5.356, 0.0], [0.0, -0.070359, 45.516039]], "positions": [[1.245554, 1.362053, 45.328252], [1.245554, 1.432412, 7.391999], [1.245554, 1.432412, 14.971785], [3.920301, 1.238928, 7.75218], [3.920301, 1.238928, 15.331966], [1.435699, 4.046713, 45.343645], [1.435699, 4.117072, 7.407392], [1.435699, 4.117072, 14.987178], [4.110446, 3.923588, 7.767573], [4.110446, 3.923588, 15.347359], [0.234187, 0.116531, 1.894946], [0.234187, 0.116531, 9.474732], [0.234187, 0.116531, 17.054518], [2.390409, 2.665389, 1.894946], [2.390409, 2.665389, 9.474732], [2.390409, 2.665389, 17.054518], [1.245554, 1.432412, 3.97768], [1.245554, 1.432412, 11.557466], [1.245554, 1.432412, 19.137252], [3.920301, 1.238928, 3.617499], [3.920301, 1.238928, 11.197285], [3.920301, 1.238928, 18.777071], [1.435699, 4.117072, 3.962287], [1.435699, 4.117072, 11.542073], [1.435699, 4.117072, 19.121859], [4.110446, 3.923588, 3.602106], [4.110446, 3.923588, 11.181892], [4.110446, 3.923588, 18.761678], [5.121813, 5.239469, 5.684839], [5.121813, 5.239469, 13.264625], [2.965591, 2.690611, 5.684839], [2.965591, 2.690611, 13.264625], [2.965591, 2.690611, 20.844411], [0.0, -0.0, 0.0], [0.0, -0.0, 7.579786], [0.0, -0.0, 15.159572], [2.678, 2.678, 7.579786], [2.678, 2.678, 15.159572], [0.0, -0.0, 3.789893], [0.0, -0.0, 11.369679], [0.0, -0.0, 18.949465], [2.678, 2.678, 3.789893], [2.678, 2.678, 11.369679], [2.678, 2.678, 18.949465], [2.708336, 5.273633, 1.894946], [2.708336, 5.273633, 9.474732], [2.708336, 5.273633, 17.054518], [0.036432, 2.466905, 1.894946], [0.036432, 2.466905, 9.474732], [0.036432, 2.466905, 17.054518], [2.647664, 0.082367, 5.684839], [2.647664, 0.082367, 13.264625], [5.319568, 2.889095, 5.684839], [5.319568, 2.889095, 13.264625], [5.319568, 2.889095, 20.844411], [1.255137, 1.417937, 22.63517], [1.255137, 1.396288, 30.22644], [1.255137, 1.374639, 37.81771], [3.933137, 1.249239, 22.849288], [3.933137, 1.22759, 30.440558], [3.933137, 1.205941, 38.031828], [3.933137, 1.254651, 0.107059], [1.422863, 4.095937, 22.63517], [1.422863, 4.074288, 30.22644], [1.422863, 4.052639, 37.81771], [4.100863, 3.927239, 22.849288], [4.100863, 3.90559, 30.440558], [4.100863, 3.883941, 38.031828], [4.100863, 3.932651, 0.107059], [0.151284, -0.010824, 24.640046], [0.151284, -0.032473, 32.231316], [0.151284, -0.054122, 39.822586], [2.526716, 2.667176, 24.640046], [2.526716, 2.645527, 32.231316], [2.526716, 2.623878, 39.822586], [1.422863, 1.238414, 26.644923], [1.422863, 1.216765, 34.236193], [1.422863, 1.195116, 41.827463], [4.100863, 1.407113, 26.430805], [4.100863, 1.385464, 34.022075], [4.100863, 1.363815, 41.613345], [1.255137, 3.916414, 26.644923], [1.255137, 3.894765, 34.236193], [1.255137, 3.873116, 41.827463], [3.933137, 4.085113, 26.430805], [3.933137, 4.063464, 34.022075], [3.933137, 4.041815, 41.613345], [5.204716, -0.0, 20.844411], [5.204716, -0.021649, 28.435681], [5.204716, -0.043298, 36.026951], [5.204716, -0.064947, 43.618221], [2.829284, 2.656351, 28.435681], [2.829284, 2.634702, 36.026951], [2.829284, 2.613053, 43.618221], [0.0, -0.005412, 22.742229], [0.0, -0.027061, 30.333499], [0.0, -0.04871, 37.924769], [2.678, 2.672588, 22.742229], [2.678, 2.650939, 30.333499], [2.678, 2.62929, 37.924769], [2.678, 2.678, 0.0], [0.0, -0.016236, 26.537864], [0.0, -0.037885, 34.129134], [0.0, -0.059534, 41.720404], [2.678, 2.661764, 26.537864], [2.678, 2.640115, 34.129134], [2.678, 2.618466, 41.720404], [2.677985, -0.010824, 24.640046], [2.677985, -0.032473, 32.231316], [2.677985, -0.054122, 39.822586], [1.5e-05, 2.667176, 24.640046], [1.5e-05, 2.645527, 32.231316], [1.5e-05, 2.623878, 39.822586], [2.678015, -0.0, 20.844411], [2.678015, -0.021649, 28.435681], [2.678015, -0.043298, 36.026951], [2.678015, -0.064947, 43.618221], [5.355985, 2.656351, 28.435681], [5.355985, 2.634702, 36.026951], [5.355985, 2.613053, 43.618221]]}, "structure_after_relaxing_A": {"symbols": ["O", "O", "O", "O", "O", "O", "O", "O", "O", "O", "O", "O", "O", "O", "O", "O", "O", "O", "O", "O", "O", "O", "O", "O", "O", "O", "O", "O", "O", "O", "O", "O", "O", "Al", "Al", "Al", "Al", "Al", "Al", "Al", "Al", "Al", "Al", "Al", "La", "La", "La", "Bi", "Bi", "Bi", "La", "La", "Bi", "Bi", "Bi", "O", "O", "O", "O", "O", "O", "O", "O", "O", "O", "O", "O", "O", "O", "O", "O", "O", "O", "O", "O", "O", "O", "O", "O", "O", "O", "O", "O", "O", "O", "O", "O", "O", "O", "O", "O", "O", "O", "O", "Al", "Al", "Al", "Al", "Al", "Al", "Al", "Al", "Al", "Al", "Al", "Al", "Al", "La", "La", "La", "La", "La", "La", "La", "La", "La", "La", "La", "La", "La"], "cell": [[5.356, 0.0, 0.0], [0.0, 5.356, 0.0], [0.0, -0.070359, 45.516039]], "positions": [[1.301599, 1.306966, 45.376667], [1.245554, 1.432412, 7.391999], [1.254709, 1.422505, 14.984238], [3.920301, 1.238928, 7.75218], [3.923906, 1.242073, 15.320662], [1.386655, 3.996165, 45.360511], [1.435699, 4.117072, 7.407392], [1.425801, 4.106437, 14.989596], [4.110446, 3.923588, 7.767573], [4.099187, 3.93373, 15.340678], [0.207499, 0.116168, 1.89824], [0.234187, 0.116531, 9.474732], [0.217068, 0.113777, 17.056857], [2.412952, 2.663894, 1.899154], [2.390409, 2.665389, 9.474732], [2.40462, 2.669638, 17.056308], [1.1923, 1.48402, 3.950021], [1.245554, 1.432412, 11.557466], [1.193929, 1.482856, 19.107947], [3.877809, 1.198513, 3.629589], [3.920301, 1.238928, 11.197285], [3.871605, 1.188117, 18.807437], [1.473603, 4.157897, 3.940834], [1.435699, 4.117072, 11.542073], [1.488099, 4.167305, 19.100786], [4.149153, 3.884248, 3.623365], [4.110446, 3.923588, 11.181892], [4.171661, 3.863115, 18.795728], [5.131068, 5.243493, 5.683383], [5.121813, 5.239469, 13.264625], [2.956702, 2.684585, 5.683124], [2.965591, 2.690611, 13.264625], [2.938459, 2.692002, 20.840599], [0.004846, -0.027484, -0.014779], [0.0, 0.0, 7.579786], [-0.005429, -0.001772, 15.158422], [2.678, 2.678, 7.579786], [2.686279, 2.675769, 15.156895], [-0.007689, -0.008599, 3.788189], [0.0, 0.0, 11.369679], [0.006612, 0.006148, 18.952283], [2.689085, 2.682791, 3.786159], [2.678, 2.678, 11.369679], [2.668728, 2.6727, 18.952315], [2.71536, 5.274369, 1.852587], [2.708336, 5.273633, 9.474732], [2.712661, 5.266625, 17.053873], [0.081421, 2.442688, 1.925192], [0.036432, 2.466905, 9.474732], [0.065666, 2.460479, 17.05444], [2.643115, 0.087944, 5.679891], [2.647664, 0.082367, 13.264625], [5.30705, 2.890015, 5.686144], [5.319568, 2.889095, 13.264625], [5.26347, 2.909728, 20.816022], [1.307679, 1.369104, 22.612633], [1.255137, 1.396288, 30.22644], [1.260817, 1.367676, 37.812563], [3.96158, 1.277662, 22.890712], [3.933137, 1.22759, 30.440558], [3.939412, 1.210808, 38.037377], [3.981893, 1.301929, 0.128276], [1.386663, 4.061881, 22.622138], [1.422863, 4.074288, 30.22644], [1.417604, 4.045996, 37.810872], [4.065523, 3.964959, 22.874766], [4.100863, 3.90559, 30.440558], [4.094774, 3.888811, 38.036734], [4.040502, 3.992157, 0.131091], [0.170752, -0.007823, 24.642833], [0.151284, -0.032473, 32.231316], [0.164548, -0.058289, 39.82171], [2.505621, 2.675952, 24.641522], [2.526716, 2.645527, 32.231316], [2.513715, 2.623256, 39.821746], [1.409786, 1.256128, 26.655416], [1.422863, 1.216765, 34.236193], [1.398794, 1.215009, 41.839062], [4.086812, 1.396683, 26.419595], [4.100863, 1.385464, 34.022075], [4.07704, 1.336163, 41.594598], [1.271223, 3.935865, 26.656969], [1.255137, 3.894765, 34.236193], [1.277839, 3.891684, 41.844142], [3.949684, 4.073297, 26.423434], [3.933137, 4.063464, 34.022075], [3.954841, 4.015856, 41.597712], [5.155647, -0.120875, 20.842322], [5.198495, -0.018844, 28.436098], [5.204716, -0.043298, 36.026951], [5.17839, -0.06573, 43.614819], [2.835729, 2.657558, 28.436079], [2.829284, 2.634702, 36.026951], [2.857714, 2.605205, 43.616509], [-0.002862, 0.022626, 22.755716], [0.0, -0.027061, 30.333499], [0.002351, -0.050304, 37.924238], [2.671386, 2.676571, 22.747997], [2.678, 2.650939, 30.333499], [2.675915, 2.628118, 37.924367], [2.6839, 2.67521, -0.00569], [0.002872, -0.012797, 26.539895], [0.0, -0.037885, 34.129134], [-0.002524, -0.063405, 41.717715], [2.676491, 2.665596, 26.53913], [2.678, 2.640115, 34.129134], [2.679629, 2.613969, 41.718693], [2.680297, -0.004513, 24.655845], [2.677985, -0.032473, 32.231316], [2.679973, -0.058393, 39.819199], [-0.001783, 2.673229, 24.624839], [1.5e-05, 2.645527, 32.231316], [-0.001955, 2.619653, 39.824579], [2.639297, 0.078959, 20.886953], [2.677542, -0.019282, 28.438514], [2.678015, -0.043298, 36.026951], [2.676002, -0.07288, 43.600883], [5.356648, 2.65901, 28.43298], [5.355985, 2.634702, 36.026951], [5.359986, 2.606241, 43.6329]]}}, "run_times": ["r²SCAN relaxation of a strained layer in the DFT code, 4 runs (20 atoms): 26 to 31 s each on 16 vCPUs (AMD EPYC, Intel Xeon).", "r²SCAN bands and permittivity of a strained layer in the DFT code, 2 runs (20 atoms): 53 to 80 s each on 16 vCPUs (AMD EPYC).", "r²SCAN, HSE06, dielectric-dependent hybrid and spin–orbit levels of a strained layer in the DFT code, 2 runs (20 atoms): 73 to 172 s each on 16 vCPUs (AMD EPYC).", "r²SCAN relaxation of the superlattice (120 atoms): 135 s on 16 vCPUs (AMD EPYC)."]}